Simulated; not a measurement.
{"material": "amorphous P₀.₉Er₀.₁O₂.₄ on Si", "family": "amorphous insulators on silicon, germanium and other cubic channels", "design": {"channel": "Si", "host": "P", "guest": "Er", "share": 0.1, "nitrogen": 0}, "what": "one cell of amorphous P₀.₉Er₀.₁O₂.₄", "formula": "Er3O77P29", "method": "Quenched from the melt with the learned potential PET-MAD, which also gave the vibrations, and relaxed with its cell in r²SCAN (our DFT code). The gap with vibrations is from one snapshot, so its difference from the gap at rest is noisy. A gap is at Γ. It passes over one filled level for every 20 anions, and up to as many empty ones that are spread over fewer than ten atoms. The optical permittivity is from r²SCAN in VASP.", "check_against_measurements": {"summary": "This method failed its check, against internal photoemission from one group on 12 channels and photoemission from seven groups on silicon. Between channels, a change in the insulator's conduction edge over the channel's valence edge was 0.68 eV off (root mean square), where 0.5 was allowed and predicting no change gives 0.70. A change of insulator was 0.69 eV off for electrons, against 0.64, and 0.87 for holes, against 0.92. Without silica, both were about twice as far off as predicting no change. Against internal photoemission, the conduction edges of insulators other than silica lay 0.5 eV too low on silicon, on average, and 0.5 eV too high on germanium. Barriers for holes were 0.7 eV too high on average, and Al₂O₃'s and HfO₂'s on silicon 0.9 to 2.3 eV too high. Nine of the alloy channels weren't compared, SiGe among them. The channel's gap, which the barrier for electrons subtracts, is unchecked, as are the density, the permittivity and the bonds.", "properties": {}}, "known_limit": "Where our DFT code holds a lanthanide's 4f shell in the core, it uses pslibrary's PAW files with an added f projector. That projector was set by agreement with VASP, so a repeat in VASP isn't wholly independent.", "caveats": ["The learned potential treated Er as Y. DFT has Er with its 4f shell in the core, so the edges leave out any 4f levels.", "By our own rule, a cell is partly crystallised if its cations' strongest Bragg peak is over half a perfect crystal's. Glassy ones have 0.15 to 0.4 of it, and some lie between.", "The hybrid's gaps of these glasses can miss those of real films by about 2 eV either way. Silica's is 9.9 eV against a measured 8.9 (Afanas'ev and Stesmans, 2000)."], "quench_ps": 13.8, "partly_crystallised": false, "density_g_cm3": 2.298, "optical_permittivity_zz": 2.045, "gap_ev": {"r2scan": 4.805, "hse06": 5.934, "dielectric_dependent_pbe0": 9.288, "dielectric_dependent_pbe0_with_vibrations": 8.871}, "cations": {"Er": {"anions_around": 6.0, "median_bond_angstrom": 2.223}, "P": {"anions_around": 4.0, "median_bond_angstrom": 1.577}}, "largest_force_left_ev_angstrom": 0.046, "structure_from_learned_potential": {"lattice_angstrom": [[12.995, 0.0, 0.0], [0.0, 12.995, 0.0], [0.0, 0.0, 12.995]], "sites_fractional": [["P", 0.1715, 0.5815, 0.769], ["Er", 0.5571, 0.0494, 0.4758], ["P", 0.4299, 0.769, 0.309], ["O", 0.8736, 0.5706, 0.3276], ["P", 0.3388, 0.9647, 0.3342], ["O", 0.0664, 0.1764, 0.6482], ["P", 0.6266, 0.1543, 0.922], ["O", 0.5487, 0.1988, 0.9897], ["O", 0.594, 0.119, 0.8124], ["O", 0.1262, 0.7216, 0.5836], ["O", 0.6359, 0.5691, 0.0737], ["P", 0.3039, 0.9864, 0.5538], ["O", 0.5861, 0.0085, 0.1386], ["O", 0.6583, 0.1746, 0.219], ["O", 0.7789, 0.4519, 0.4691], ["O", 0.0067, 0.1317, 0.0524], ["O", 0.3417, 0.1585, 0.9168], ["O", 0.2501, 0.6597, 0.7442], ["Er", 0.3055, 0.7187, 0.5906], ["P", 0.0484, 0.0623, 0.1425], ["P", 0.5833, 0.4607, 0.3169], ["P", 0.9843, 0.6089, 0.9022], ["O", 0.1266, 0.4305, 0.1858], ["O", 0.1, 0.5532, 0.6775], ["O", 0.9749, 0.59, 0.0104], ["O", 0.3393, 0.8591, 0.2823], ["O", 0.092, 0.8574, 0.8597], ["P", 0.5366, 0.7789, 0.5145], ["P", 0.3314, 0.4695, 0.8687], ["O", 0.3238, 0.5711, 0.938], ["O", 0.3176, 0.3757, 0.9345], ["O", 0.5717, 0.8914, 0.5161], ["O", 0.2503, 0.5651, 0.1156], ["O", 0.3685, 0.6692, 0.2909], ["O", 0.5607, 0.1988, 0.3852], ["O", 0.9747, 0.9948, 0.19], ["O", 0.7774, 0.7118, 0.73], ["O", 0.6274, 0.3492, 0.2781], ["P", 0.3314, 0.624, 0.048], ["O", 0.2131, 0.4801, 0.8133], ["P", 0.8291, 0.482, 0.7995], ["P", 0.1084, 0.9644, 0.838], ["O", 0.2743, 0.9581, 0.4362], ["O", 0.5111, 0.4183, 0.05], ["O", 0.4669, 0.2376, 0.7173], ["O", 0.4376, 0.0185, 0.345], ["P", 0.2443, 0.1292, 0.8718], ["P", 0.0489, 0.6375, 0.5932], ["O", 0.6943, 0.8716, 0.0286], ["O", 0.9392, 0.5074, 0.8334], ["O", 0.2318, 0.1484, 0.7527], ["O", 0.0241, 0.043, 0.8848], ["P", 0.1479, 0.1049, 0.6704], ["O", 0.6062, 0.1302, 0.6203], ["O", 0.8314, 0.1851, 0.7382], ["O", 0.258, 0.0271, 0.2671], ["O", 0.7581, 0.0258, 0.1473], ["O", 0.9608, 0.2338, 0.898], ["O", 0.1135, 0.9975, 0.7211], ["O", 0.4095, 0.4793, 0.7892], ["O", 0.1576, 0.0156, 0.1012], ["O", 0.9182, 0.701, 0.8581], ["P", 0.7184, 0.6069, 0.7341], ["O", 0.4684, 0.7543, 0.6069], ["O", 0.7474, 0.5554, 0.8497], ["P", 0.222, 0.0922, 0.1752], ["P", 0.0294, 0.155, 0.9342], ["P", 0.5685, 0.2435, 0.2801], ["O", 0.2671, 0.5112, 0.3003], ["O", 0.9573, 0.6804, 0.6731], ["O", 0.9022, 0.8604, 0.7411], ["O", 0.1152, 0.1409, 0.2139], ["O", 0.3178, 0.3896, 0.1622], ["O", 0.6877, 0.5239, 0.311], ["P", 0.5385, 0.5202, 0.0989], ["P", 0.7615, 0.2557, 0.7872], ["P", 0.2334, 0.465, 0.1893], ["O", 0.6104, 0.7029, 0.476], ["O", 0.6581, 0.2826, 0.7314], ["O", 0.2928, 0.6142, 0.4609], ["O", 0.6799, 0.0556, 0.9688], ["O", 0.8112, 0.3677, 0.8147], ["O", 0.3132, 0.7339, 0.0421], ["O", 0.2145, 0.0106, 0.8829], ["O", 0.4779, 0.2429, 0.2111], ["O", 0.4027, 0.0428, 0.5564], ["O", 0.4422, 0.5965, 0.0871], ["P", 0.791, 0.5156, 0.3777], ["P", 0.5686, 0.1931, 0.7088], ["Er", 0.4033, 0.2916, 0.0574], ["O", 0.8028, 0.5208, 0.688], ["O", 0.2975, 0.1577, 0.126], ["O", 0.9978, 0.5795, 0.5134], ["O", 0.5226, 0.5028, 0.2234], ["O", 0.7226, 0.2278, 0.9018], ["O", 0.2139, 0.0698, 0.5766], ["O", 0.6629, 0.0122, 0.3278], ["P", 0.6653, 0.0556, 0.2238], ["P", 0.8961, 0.7498, 0.7461], ["O", 0.5275, 0.455, 0.4129], ["O", 0.522, 0.787, 0.2491], ["P", 0.2622, 0.6232, 0.3484], ["O", 0.4325, 0.7877, 0.4287], ["P", 0.6796, 0.9759, 0.0621], ["O", 0.2853, 0.8924, 0.6151], ["O", 0.0939, 0.624, 0.8554], ["O", 0.6131, 0.6045, 0.7025], ["O", 0.1751, 0.6878, 0.3199], ["O", 0.1487, 0.1842, 0.9275]]}, "structure_after_r2scan": {"lattice_angstrom": [[12.16, 0.201, 0.221], [0.201, 12.518, -0.707], [0.221, -0.707, 12.544]], "sites_fractional": [["P", 0.1667, 0.5518, 0.7832], ["Er", 0.5573, 0.0346, 0.4651], ["P", 0.4356, 0.7764, 0.2662], ["O", 0.8094, 0.6788, 0.4217], ["P", 0.3154, 0.9721, 0.3325], ["O", 0.0987, 0.2406, 0.637], ["P", 0.6654, 0.1178, 0.9185], ["O", 0.5664, 0.1448, 0.9868], ["O", 0.6463, 0.077, 0.799], ["O", 0.1277, 0.6408, 0.5698], ["O", 0.7002, 0.5032, 0.101], ["P", 0.2889, 0.9653, 0.5605], ["O", 0.6137, 0.9723, 0.11], ["O", 0.6907, 0.1391, 0.2133], ["O", 0.713, 0.5547, 0.5413], ["O", 0.9988, 0.2494, 0.1004], ["O", 0.3418, 0.1239, 0.9329], ["O", 0.2477, 0.6291, 0.7486], ["Er", 0.2921, 0.6939, 0.5966], ["P", 0.019, 0.174, 0.1898], ["P", 0.5977, 0.4407, 0.3298], ["P", 0.9517, 0.6438, 0.8948], ["O", 0.1339, 0.4296, 0.123], ["O", 0.102, 0.4952, 0.6894], ["O", 0.9345, 0.6899, 0.0042], ["O", 0.3373, 0.8678, 0.2555], ["O", 0.9747, 0.9463, 0.8615], ["P", 0.5334, 0.779, 0.4852], ["P", 0.3514, 0.4251, 0.8474], ["O", 0.403, 0.5307, 0.9078], ["O", 0.3485, 0.3419, 0.9245], ["O", 0.6076, 0.8712, 0.5004], ["O", 0.2924, 0.5454, 0.0804], ["O", 0.3748, 0.6701, 0.2583], ["O", 0.5834, 0.1821, 0.3888], ["O", 0.9222, 0.1498, 0.2503], ["O", 0.7653, 0.6993, 0.6839], ["O", 0.6612, 0.3281, 0.2874], ["P", 0.3909, 0.5976, 0.0225], ["O", 0.2177, 0.4651, 0.8465], ["P", 0.7628, 0.516, 0.8457], ["P", 0.0356, 0.0411, 0.8514], ["O", 0.254, 0.9452, 0.4366], ["O", 0.5479, 0.373, 0.046], ["O", 0.4677, 0.1704, 0.7472], ["O", 0.4133, 0.0369, 0.3504], ["P", 0.2333, 0.1414, 0.8928], ["P", 0.0557, 0.5475, 0.582], ["O", 0.7307, 0.8274, 0.9743], ["O", 0.8909, 0.5348, 0.8561], ["O", 0.2251, 0.1745, 0.7768], ["O", 0.9856, 0.1454, 0.923], ["P", 0.1411, 0.1479, 0.6812], ["O", 0.6255, 0.1105, 0.6084], ["O", 0.8629, 0.2437, 0.7455], ["O", 0.2171, 0.0317, 0.2806], ["O", 0.7955, 0.9683, 0.1369], ["O", 0.9914, 0.3504, 0.9346], ["O", 0.0534, 0.0746, 0.7342], ["O", 0.3945, 0.4058, 0.7374], ["O", 0.1, 0.075, 0.1303], ["O", 0.9201, 0.7202, 0.8076], ["P", 0.6883, 0.5991, 0.6634], ["O", 0.4588, 0.7563, 0.5749], ["O", 0.6869, 0.5936, 0.9039], ["P", 0.2034, 0.1161, 0.1983], ["P", 0.0321, 0.2564, 0.9779], ["P", 0.5964, 0.2196, 0.2809], ["O", 0.2387, 0.5303, 0.2719], ["O", 0.9393, 0.6007, 0.6347], ["O", 0.9299, 0.8107, 0.6376], ["O", 0.1269, 0.2142, 0.2551], ["O", 0.3306, 0.374, 0.1618], ["O", 0.7025, 0.5147, 0.3468], ["P", 0.5849, 0.4767, 0.104], ["P", 0.7641, 0.2775, 0.809], ["P", 0.2434, 0.4608, 0.1559], ["O", 0.5969, 0.6721, 0.4343], ["O", 0.6502, 0.2647, 0.753], ["O", 0.3245, 0.6118, 0.4384], ["O", 0.7403, 0.0283, 0.9602], ["O", 0.7543, 0.395, 0.8676], ["O", 0.3712, 0.7119, 0.02], ["O", 0.1609, 0.0377, 0.8897], ["O", 0.5012, 0.2237, 0.2115], ["O", 0.4045, 0.9995, 0.5619], ["O", 0.5013, 0.5703, 0.077], ["P", 0.716, 0.613, 0.4345], ["P", 0.584, 0.1555, 0.7185], ["Er", 0.4228, 0.2561, 0.0546], ["O", 0.7497, 0.5055, 0.7177], ["O", 0.3052, 0.1388, 0.1434], ["O", 0.0363, 0.4619, 0.4987], ["O", 0.5407, 0.4771, 0.2308], ["O", 0.7459, 0.2131, 0.9134], ["O", 0.2085, 0.0652, 0.5994], ["O", 0.6643, 0.9752, 0.312], ["P", 0.689, 0.0143, 0.2083], ["P", 0.8955, 0.7161, 0.6831], ["O", 0.5266, 0.4371, 0.424], ["O", 0.5325, 0.7855, 0.1991], ["P", 0.2694, 0.638, 0.3378], ["O", 0.4521, 0.8062, 0.3918], ["P", 0.7209, 0.9322, 0.0327], ["O", 0.254, 0.8701, 0.6118], ["O", 0.0773, 0.6103, 0.8649], ["O", 0.5741, 0.6236, 0.6933], ["O", 0.187, 0.7261, 0.348], ["O", 0.1616, 0.2286, 0.9699]]}, "run_times": ["r²SCAN and HSE06 on the channel's crystal in our DFT code (8 atoms): 26 s on 16 vCPUs (Intel Xeon).", "melt, quench and vibrations of the glass with PET-MAD, 6 runs (109 atoms): 1,212 to 2,873 s each on 4 vCPUs (AMD EPYC, Intel Xeon).", "r²SCAN relaxation of the glass in our DFT code, 6 runs (109 atoms): 379 to 1,622 s each on 16 vCPUs (AMD EPYC, Intel Xeon).", "levels of the glass in our DFT code, once with HSE06 and twice with dielectric-dependent PBE0, 6 runs (109 atoms): 255 to 710 s each on 16 vCPUs (AMD EPYC, Intel Xeon).", "melt and quench of the insulator on the channel with PET-MAD, 10 runs (226 atoms): 521 to 1,642 s each on 16 vCPUs (AMD EPYC, Intel Xeon).", "r²SCAN relaxation of the stack in our DFT code, 10 runs (226 atoms): 182 to 463 s each on 16 vCPUs (AMD EPYC, Intel Xeon)."]}